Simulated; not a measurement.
{"formula": "AgIr5S8", "space_group": "F-43m", "property": "optical response and colour of a metal", "method": {"name": "r²SCAN", "program": "dft", "known_error": "In our tests on 21 metals, its reflectance near 633 nm missed the measured one by 4 percentage points in the median, but by 19 to 28 in copper, TiN and AuAl₂, and in an earlier test by 38 in VN."}, "notes": ["The spectrum is that of independent particles, without local fields or spin–orbit coupling. The free electrons' damping isn't calculated, but taken as 0.1 eV. The transitions between bands are smeared by 0.1 eV, and their lifetimes, which would smooth peaks and dips, are left out.", "A reflectance is a flat surface's at normal incidence, and the colour is that of its mirror reflection in daylight. They and ε are means over polarisations. The film is free-standing and has that mean ε, and the sunlight is AM1.5G. The sphere is far smaller than the wavelength, and a value for a range is a mean over photon energy.", "These are the figures of the magnetic order that is given, and can change much with that order. The plasma energy and colour can be far off if the moments are false.", "The lowest plasmon is taken as the first energy at which ε₁ rises through zero with an ε₂ under 2, or under 5 if that zero is sharp. The strongest peak of energy loss can lie far higher. Over 8 eV ε₁ often grazes zero, so the plasmon can be many eV wide, and another zero could have counted. Its energy hasn't been tested against measurement.", "The remaining notes are on the crystal's structure and ground state.", "The magnetic orders were compared without spin–orbit coupling, which is strong on Ir, and can change which is lowest.", "r²SCAN can give a metal moments that are too large, or that the real one lacks, and can choose the wrong order."], "caution": "The crystal's structure or ground state is in some doubt; see the notes after the results.", "structure": {"cell": {"a": 9.994}, "sites": [["Ag", "4a", 0, 0, 0], ["Ir", "4c", 0.25, 0.25, 0.25], ["Ir", "16e", 0.6263, 0.6263, 0.6263], ["S", "16e", 0.3855, 0.3855, 0.3855], ["S", "16e", 0.8594, 0.8594, 0.8594]], "relaxed_in": "r²SCAN", "starting_structure": "a calculated one from the Alexandria database"}, "values": {"unscreened_plasma_energy_of_free_electrons_eV": 1.23, "lowest_plasmon_eV": 21.97, "interband_onset_eV": null, "reflectance_percent": {"450 nm": 38, "550 nm": 36, "633 nm": 36, "650 nm": 36}, "permittivity_at_633_nm": {"ε1": 10, "ε2": 9.4}, "interband_ε2": {"0.5 eV": 14, "0.75 eV": 36, "1 eV": 22, "1.25 eV": 11, "1.5 eV": 6.6, "2 eV": 9.5, "3 eV": 11, "5 eV": 8.2}, "colour_CIELAB": {"L*": 67, "a*": 1, "b*": -2, "C*": 3}, "sunlight_absorbed_by_an_opaque_piece_percent": 61, "daylight_through_a_10_nm_film_percent": 39, "absorption_of_a_small_sphere_in_water_um2_per_um3": {"400 to 700 nm": 11, "700 to 1350 nm": 7.6}, "mean_interband_ε2_from_800_to_2500_nm": 19}, "ground_state": {"method": "r²SCAN", "program": "dft", "energy_above_hull_meV_per_atom": 104, "magnetic_order": "ferromagnetic"}, "notes_on_the_results": {"notes": ["The mean ε₁ first rises through zero at 0.33 eV, but with an ε₂ of 26 that is too damped to count as a plasmon. The lowest zero that is sharp, or has little loss, is the plasmon at 21.97 eV.", "Up to 8 eV, the mean ε₂ of the transitions between bands has local peaks of 36 at 0.8 eV, 12 at 2.9 eV, 9.1 at 5.8 eV and 8.8 at 7.3 eV. It is already over 1 at 0.3 eV, the lowest energy that is looked at, so no onset is given. A clear window, in which it stays under 1 just above the plasmon, is looked for only where the plasmon lies under 5 eV.", "Between 0.5 and 5 eV, a small sphere of it in water absorbs with its most prominent peak at 3.64 eV, where its cross-section for each volume is 32 μm² per μm³ and ε is 2.3 + 8.0i. The sphere's plasmon needs ε₁ near −3.5 and a small ε₂.", "The remaining notes are on the crystal's structure and ground state.", "The Ir ions lie on a symmetry axis and, by a rough count from the net moment, may have their d level partly filled. Uniform strains that split it led to no clearly lower state, but no run started from a Jahn–Teller distortion that alternates from ion to ion. So r²SCAN could have missed a gap that needs such a distortion, or an order of the orbitals or charges."]}, "run_times": {"this_property": ["r²SCAN single point with independent-particle optics (14 atoms, 7×7×7 k-mesh, 177 bands, k·p interpolation between the k-points, spin-polarised): 1.9 min on 4 vCPUs (AMD EPYC)."]}}